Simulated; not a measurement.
{"formula": "KNaGeO3", "space_group": "Pna2_1", "property": "effective masses", "method": {"name": "r²SCAN without spin–orbit coupling or phonons, as the bare bands' conductivity masses, averaged over each edge's carriers at 300 K", "program": "The DFT code and BoltzTraP2 26.3.1", "known_error": "We have no test on bands as narrow as its holes', whose masses depend strongly on the functional, and whose real carriers often hop as small polarons, while in our tests the electrons' masses of 12 semiconductors were 8% off HSE06's."}, "notes": ["A carrier's mass is the harmonic mean over directions.", "The distance to the next band is the least at one k-point, among the states within 0.1 eV of the edge.", "The remaining notes are on the crystal's structure and ground state.", "The gap in r²SCAN is typically 20 to 30% too narrow, by our tests."], "structure": {"cell": {"a": 6.89, "b": 10.643, "c": 4.765}, "sites": [["K", "4a", 0.1153, 0.2351, 0], ["Na", "4a", 0.1221, 0.9175, 0.0165], ["Ge", "4a", 0.1296, 0.5501, 0.9772], ["O", "4a", 0.0839, 0.531, 0.6031], ["O", "4a", 0.1341, 0.7078, 0.0444], ["O", "4a", 0.1633, 0.9614, 0.5352]], "relaxed_in": "r²SCAN", "starting_structure": "a calculated one from the Materials Project"}, "values": {"electron_mass_mₑ": 0.45, "electron_masses_by_direction_mₑ": {"along c": 0.43, "along a": 0.45, "along b": 0.47}, "electron_density_of_states_mass_mₑ": 0.44, "effective_density_of_conduction_states_at_300_K_per_cm3": 7.4e+18, "conduction_bottom_at": "Γ", "distance_to_the_next_conduction_band_eV": 1.16, "hole_mass_mₑ": 6.3, "hole_masses_by_direction_mₑ": {"along a": 2.8, "along b": 11, "along c": 43}, "hole_density_of_states_mass_mₑ": 12, "effective_density_of_valence_states_at_300_K_per_cm3": 1e+21, "valence_top_at": "Γ", "distance_to_the_next_valence_band_eV": 0.0}, "ground_state": {"method": "r²SCAN", "program": "dft", "energy_above_hull_meV_per_atom": 0, "magnetic_order": "none"}, "run_times": {"this_property": ["r²SCAN single point with band energies, 5 runs (24 atoms, 36 k-points): from 19 s (bands at 40 k-points) to 65 s (bands at 320 k-points) on 16 vCPUs (AMD EPYC), summing to 3.1 min.", "r²SCAN single point with band energies, 2 runs (24 atoms, 36 k-points): 18 s (bands at 1 k-point) and 29 s (bands at 17 k-points) on 4 vCPUs (AMD EPYC).", "BoltzTraP2, band interpolation and Boltzmann transport (24 atoms, 9 bands, 340 irreducible k-points): 10 s on 4 vCPUs (Intel Xeon).", "Together these used 54 vCPU-minutes."]}}